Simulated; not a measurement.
{"formula": "C18H14Cl2OTi", "space_group": "P-1", "property": "relaxed structure and formation energy", "method": {"name": "r²SCAN+rVV10", "program": "dft", "known_error": "On molecular and organic crystals with hydrogen in our tests, none with a Hubbard U, it put 14 formation energies 0.1 eV per atom below their measured enthalpies, and made volumes 5% too small, on average. Its competing phases and elements may have used any of our builds. Put on one zero, their energies agreed within 0.13 meV per atom in nine of ten, but about one magnetic run in fifty ended in another state."}, "notes": ["The hull is built from a list of measured and predicted phases of these elements, in the same method. Most of those were relaxed by a learned potential and then loosely by DFT, which in a few left the potential's cell as it was.", "In our tests the cohesive energies of 22 transition metals missed by 0.4 eV per atom on average, and a compound carries its elements' errors in proportion.", "The formation energy leaves out zero-point energy, which matters with so much hydrogen.", "The cohesive energy is relative to free atoms, and not to free molecules.", "An organic compound can lie far above the hull and still keep, since its bonds change only over high barriers.", "The groups are judged by their atoms' distances, and leave out bonds to metals.", "A label such as H1 counts that element's sites, in the structure's order.", "Our list of phases has no other structure of this formula, so none was compared.", "In a crystal of molecules, the gap in r²SCAN+rVV10 was typically 35 to 45% narrower than by G₀W₀ in our tests."], "values": {"formation_energy_eV_per_atom": -0.23, "energy_above_hull_meV_per_atom": 168, "cohesive_energy_eV_per_atom": 5.28, "band_gap_eV": 2.38, "gap_is_direct": false, "least_direct_gap_eV": 2.39, "density_g_per_cm3": 1.57, "volume_Å3_per_atom": 10.75, "magnetic_order": "none", "covalent_groups_of_non_metals_per_formula_unit": {"C18H14O": 1}, "dimensions_of_bonding": 0, "is_polar": false, "nearest_neighbours_Å": {"H–C": 1.08, "C–O": 1.35, "C–C": 1.39, "Ti–O": 1.81, "Ti–Cl": 2.25}, "neighbours": {"Ti": "1 O at 1.81 Å, 2 Cl at 2.25 and 2.26 Å and 5 C (2 at 2.33, 2 at 2.34 and 1 at 2.35 Å) [1 more C at 3.01 Å]", "H1, H2, H3, H4, H5, H6, H7, H8, H9, H10, H11, H12, H13 and H14": "1 C at 1.08 to 1.10 Å", "C1": "3 C (2 at 1.42 and 1 at 1.51 Å) and 1 Ti at 2.34 Å", "C2, C5, C6 and C10": "1 H at 1.08 Å, 2 C at 1.41 to 1.42 Å (C–C–C 108 to 109°) and 1 Ti at 2.33 to 2.35 Å", "C3": "1 H at 1.10 Å and 3 C (1 at 1.51 and 2 at 1.52 Å)", "C4, C9, C11, C13, C14, C15, C16, C17 and C18": "1 H at 1.08 to 1.09 Å and 2 C at 1.39 to 1.40 Å (C–C–C 120 to 122°)", "C7 and C8": "3 C at 1.39 to 1.52 Å", "C12": "1 O at 1.35 Å and 2 C at 1.40 Å", "O": "1 C at 1.35 Å and 1 Ti at 1.81 Å (C–O–Ti 144°)", "Cl1 and Cl2": "1 Ti at 2.25 to 2.26 Å"}, "lowest_mixture_of_other_formulas": [{"formula": "CH4", "space_group": "I-43m", "share_of_atoms": 0.486, "formation_energy_eV_per_atom": -0.258, "structure_is_from": "the Materials Project"}, {"formula": "C", "share_of_atoms": 0.403}, {"formula": "TiCl4", "space_group": "C2/c", "share_of_atoms": 0.069, "formation_energy_eV_per_atom": -1.897, "structure_is_by_analogy": true}, {"formula": "TiO2", "space_group": "Pbcn", "share_of_atoms": 0.042, "formation_energy_eV_per_atom": -3.38, "structure_is_from": "the Materials Project"}], "energy_above_that_mixture_meV_per_atom": 168}, "structure": {"cell": {"a": 7.007, "b": 9.516, "c": 12.164, "alpha": 74.92, "beta": 81.36, "gamma": 86.77}, "sites": [["Ti", "2i", 0.087, 0.4584, 0.2252], ["H", "2i", 0.0211, 0.0863, 0.8212], ["H", "2i", 0.0028, 0.3941, 0.5816], ["H", "2i", 0.0069, 1.0047, 0.3309], ["H", "2i", 0.1569, 0.3293, 0.9237], ["H", "2i", 0.17, 0.0585, 0.024], ["H", "2i", 0.1844, 0.029, 0.4854], ["H", "2i", 0.2384, 0.61, 0.5766], ["H", "2i", 0.3376, 0.5673, 0.7872], ["H", "2i", 0.3861, 0.0836, 0.8395], ["H", "2i", 0.4088, 0.672, 0.2603], ["H", "2i", 0.417, 0.3061, 0.5841], ["H", "2i", 0.4715, 0.8707, 0.5302], ["H", "2i", 0.4453, 0.1346, 0.2071], ["H", "2i", 0.4967, 0.6222, 0.9304], ["C", "2i", 0.045, 0.3133, 0.7648], ["C", "2i", 0.0708, 0.4064, 0.6523], ["C", "2i", 0.0786, 0.8198, 0.1937], ["C", "2i", 0.1326, 0.9359, 0.3501], ["C", "2i", 0.1541, 0.3709, 0.8322], ["C", "2i", 0.1953, 0.5199, 0.6498], ["C", "2i", 0.1941, 0.8362, 0.2856], ["C", "2i", 0.2048, 0.828, 0.0795], ["C", "2i", 0.2327, 0.9494, 0.4373], ["C", "2i", 0.2482, 0.4969, 0.7606], ["C", "2i", 0.2393, 0.9629, 0.0015], ["C", "2i", 0.2966, 0.7055, 0.0501], ["C", "2i", 0.3579, 0.7499, 0.3097], ["C", "2i", 0.361, 0.9772, 0.8982], ["C", "2i", 0.3947, 0.8622, 0.4614], ["C", "2i", 0.4247, 0.7193, 0.9484], ["C", "2i", 0.4558, 0.855, 0.8721], ["C", "2i", 0.4573, 0.7626, 0.3971], ["O", "2i", 0.2633, 0.57, 0.1192], ["Cl", "2i", 0.0314, 0.2758, 0.1483], ["Cl", "2i", 0.2602, 0.3485, 0.3674]], "relaxed_in": "r²SCAN+rVV10", "before_relaxation": {"source": "a measured one from the Crystallography Open Database", "space_group": "P-1", "cell": {"a": 7.133, "b": 9.796, "c": 12.323, "alpha": 74.08, "beta": 81.09, "gamma": 86.24}, "sites": [["Ti", "2i", 0.0898, 0.4608, 0.2256], ["H", "2i", 0.0059, 0.1046, 0.8192], ["H", "2i", 0.0208, 0.394, 0.5871], ["H", "2i", 0.0269, 0.9849, 0.3298], ["H", "2i", 0.1621, 0.3258, 0.9108], ["H", "2i", 0.1832, 0.0349, 0.0209], ["H", "2i", 0.1968, 0.01, 0.4698], ["H", "2i", 0.2415, 0.5916, 0.5851], ["H", "2i", 0.3295, 0.5471, 0.7838], ["H", "2i", 0.3803, 0.0569, 0.8497], ["H", "2i", 0.3983, 0.6827, 0.269], ["H", "2i", 0.438, 0.2918, 0.5913], ["H", "2i", 0.4593, 0.8705, 0.5105], ["H", "2i", 0.4677, 0.1411, 0.192], ["H", "2i", 0.4796, 0.6371, 0.9341], ["C", "2i", 0.0394, 0.3172, 0.7653], ["C", "2i", 0.0671, 0.4089, 0.6538], ["C", "2i", 0.0823, 0.8135, 0.1941], ["C", "2i", 0.1346, 0.9284, 0.3452], ["C", "2i", 0.1445, 0.3719, 0.8316], ["C", "2i", 0.1892, 0.5181, 0.6527], ["C", "2i", 0.1945, 0.8294, 0.2851], ["C", "2i", 0.2062, 0.8217, 0.0806], ["C", "2i", 0.237, 0.9431, 0.4298], ["C", "2i", 0.2377, 0.4935, 0.7615], ["C", "2i", 0.2411, 0.9542, 0.0034], ["C", "2i", 0.2949, 0.7041, 0.0513], ["C", "2i", 0.3552, 0.7487, 0.3095], ["C", "2i", 0.3608, 0.968, 0.901], ["C", "2i", 0.3933, 0.8611, 0.4536], ["C", "2i", 0.4183, 0.7171, 0.951], ["C", "2i", 0.4501, 0.8498, 0.8759], ["C", "2i", 0.4538, 0.7641, 0.3932], ["O", "2i", 0.2623, 0.5691, 0.1217], ["Cl", "2i", 0.0369, 0.2853, 0.1501], ["Cl", "2i", 0.2565, 0.351, 0.3678]]}}, "measured": ["Measured at an unlisted temperature: a = 7.133 Å, b = 9.796 Å, c = 12.323 Å, α = 74.08°, β = 81.09° and γ = 86.24° (Bu et al., Acta Crystallographica C, 1999; COD 2008453). The relaxed volume is 5.3% smaller. In the measured cell, the relaxed fractional coordinates put every atom but H within 0.13 Å of its measured place, and every H within 0.31 Å. A measured place of H is often rough, above all where it was found with X-rays, which hardly see H and put it too near the atom that it is bonded to."], "notes_on_the_results": {"notes": ["DFT reaches this structure both by itself and after a learned potential has taken the relaxation's first steps. No distortion of lower symmetry was looked for, except any that an order of spins or orbitals brings, so the crystal may be unstable against one.", "Its volume ends 5% smaller than in the measured structure from which it began. The calculation leaves out thermal and zero-point expansion.", "The strongest bonds, judged by their lengths, form separate TiH₁₄C₁₈OCl₂ groups, and the shortest contact between those is H–H at 2.38 Å. Between atoms other than H it is C–C at 3.35 Å.", "The formation energy is relative to ω-Ti (lower in r²SCAN+rVV10 than its usual form), H₂ molecules, graphite, O₂ molecules and Cl₂ molecules.", "The TiCl₄ in the mixture lies 12 meV per atom below a measured form, which is in space group P2_1/c (COD 2201249).", "The TiO₂ in the mixture lies 9 meV per atom below its usual form, which is in space group P4_2/mnm (COD 9001681).", "No moments survive from a start with parallel spins.", "The band gap is indirect, from the zone-boundary point k = (0, 0, 0.5) to the zone-boundary point k = (0.5, 0.5, 0.5). The least direct gap lies at the zone-boundary point k = (0, 0, 0.5). Here k is in the reciprocal axes of the conventional cell."]}, "run_times": {"relaxation_and_ground_state": ["The learned potential PET-MAD, first guess at the structure, which DFT may not use (72 atoms): 69 s on 4 vCPUs (AMD EPYC).", "r²SCAN+rVV10 single point, 2 runs (72 atoms, 18 k-points, spin-polarised): 16 to 40 s each on 16 vCPUs.", "r²SCAN+rVV10 relaxation, 3 runs (72 atoms): from 20 s (12 k-points, 10 steps) to 75 s (18 k-points, 12 steps) on 16 vCPUs, summing to 2.0 min.", "r²SCAN+rVV10 single point with band energies, 2 runs (72 atoms, 18 k-points): 18 s (bands at 47 k-points) and 30 s (bands at 84 k-points) on 16 vCPUs (AMD EPYC).", "Together these used 65 vCPU-minutes."]}}